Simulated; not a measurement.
{"formula": "Ba4(HF2)(PF6)3F4", "space_group": "P-1", "property": "orbital make-up of the electronic states", "method": {"name": "r²SCAN, with Löwdin's projections of the states", "program": "our DFT code", "known_error": "In our tests on 61 crystals, our DFT code and VASP agreed within 0.05 eV on a centre and 1 point on a share nine times in ten, but another choice of orbitals often changes a share by 10 to 60% of itself, and typically moves a centre by 0.1 eV, or by 0.3 for an early metal's d and 0.7 for a metal's p."}, "notes": ["Our DFT code projects the states on free atoms' orbitals, made orthogonal by Löwdin's method, and our own script averages over energy, so counts and shares are approximate.", "A shell's centre is the mean energy of the middle 80% of its filled states, over all its element's atoms, and its marks are the means around their 10% and 90% points. Its count includes its share of the bonds, so a formally empty shell has one too.", "What a shell has below the lowest energy that is counted, as in the 2s bands of N, O and F, is left out, so its count can be short.", "Energies are from the valence-band top, and states are counted down to −12 eV, or −17 for Ba 5p. A shell may have gaps between its marks, so its centre is a mean and needn't be a level. Weight in a distant band can pull a mark far out, and the centre too.", "The shares of the highest filled and the lowest empty state are means over any states that are degenerate with them. Those within 0.3 eV can differ, since a flatter band nearby can outweigh that state.", "The empty d shell of Ba is projected on for the shares, and not for the counts.", "The d shell of Ba is wide enough to take in part of the neighbours' states, so its weight in the filled states can be too high.", "These states are calculated without spin–orbit coupling, which would split Ba 5p.", "The remaining notes are on the crystal's structure and ground state.", "The gap of a halide in r²SCAN is typically 25 to 35% too narrow, by our tests."], "caution": "Some of these results are doubtful; see the notes after them.", "structure": {"cell": {"a": 4.713, "b": 9.039, "c": 11.57, "alpha": 67.67, "beta": 85.57, "gamma": 78.45}, "sites": [["Ba", "2i", 0.25, 0.1978, 0.2048], ["Ba", "2i", 0.4036, 0.4376, 0.7473], ["P", "1a", 0, 0, 0], ["P", "2i", 0.1606, 0.2193, 0.561], ["H", "1e", 0.5, 0.5, 0], ["F", "2i", 0.0176, 0.7202, 0.3336], ["F", "2i", 0.0414, 0.0515, 0.6186], ["F", "2i", 0.1116, 0.6973, 0.5313], ["F", "2i", 0.1211, 0.1685, 0.9561], ["F", "2i", 0.1368, 0.4776, 0.2216], ["F", "2i", 0.1985, 0.949, 0.8962], ["F", "2i", 0.261, 0.9124, 0.1007], ["F", "2i", 0.2887, 0.7145, 0.7677], ["F", "2i", 0.2865, 0.388, 0.5072], ["F", "2i", 0.343, 0.1616, 0.4578], ["F", "2i", 0.4093, 0.3999, 0.9863], ["F", "2i", 0.4352, 0.1379, 0.6569]], "relaxed_in": "r²SCAN", "starting_structure": "a calculated one from the Materials Project"}, "values": {"filled_shells": {"Ba 5p": {"electrons_per_atom": 5.9, "centre_eV": -8.88, "lower_mark_eV": -9.1, "upper_mark_eV": -7.5}, "P 3p": {"electrons_per_atom": 0.8, "centre_eV": -6.89, "lower_mark_eV": -7.1, "upper_mark_eV": -6.6}, "H 1s": {"electrons_per_atom": 0.3, "centre_eV": -5.44, "lower_mark_eV": -5.5, "upper_mark_eV": -5.3}, "F 2p": {"electrons_per_atom": 5.6, "centre_eV": -3.11, "lower_mark_eV": -6.7, "upper_mark_eV": -0.6}}, "shares_within_0.3_eV_of_the_valence_band_top_percent": {"F 2p": 95, "Ba 5d": 2, "the rest": 4}, "shares_within_0.3_eV_of_the_conduction_band_bottom_percent": {"F 2p": 9, "Ba 5d": 7, "the rest": 83}, "shares_of_the_highest_filled_state_percent": {"F 2p": 92, "Ba 5d": 3, "the rest": 5}, "shares_of_the_lowest_empty_state_percent": {"F 2p": 8, "Ba 5d": 6, "the rest": 86}}, "ground_state": {"method": "r²SCAN", "program": "our DFT code", "energy_above_hull_meV_per_atom": 8, "magnetic_order": "none"}, "notes_on_the_results": {"notes": ["The highest energy at which Ba 5p holds most of the states is −8.40 eV, and the next band begins 1.20 eV above that.", "The rest of the states lies in shells that aren't named, such as most elements' outer s, or in no orbital, as between the atoms. At the conduction-band bottom it is so large that the named shells are a poor description. Most metals' empty p shells aren't projected on, so their neighbours' counts and shares take in part of that weight."]}, "run_times": {"this_property": ["Our DFT code, r²SCAN single point with density of states, 2 runs (32 atoms, 54 k-points, 504-point k-mesh for the density of states): 94 s to 2.1 min each on 16 vCPUs (AMD EPYC).", "Of these, the runs added for the analysis of the shells (methods run: r²SCAN) used 25 vCPU-minutes.", "Of these, the runs added for the analysis of the band edges (methods run: r²SCAN) used 34 vCPU-minutes.", "A calculation may also rest on runs that weren't added for it."]}}